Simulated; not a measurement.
{"formula": "Au2RhIn", "space_group": "I-4m2", "property": "relaxed structure and formation energy", "method": {"name": "r²SCAN", "program": "dft", "known_error": "On alloys and other crystals with few anions or none in our tests, it missed measured formation enthalpies by 0.05 eV per atom and volumes by 1.5% on average. Its competing phases and elements may have used any of our builds. Put on one zero, their energies agreed within 0.13 meV per atom in nine of ten, but about one magnetic run in fifty ended in another state."}, "notes": ["A learned potential took the relaxation's first steps, and DFT finished it. No distortion of lower symmetry was looked for, except any that an order of spins or orbitals brings, so the crystal may be unstable against one.", "The values with spin–orbit coupling rest on a further run, with no atom moved. All the others leave it out.", "The hull is built from a list of measured and predicted phases of these elements, in the same method. Most of those were relaxed by a learned potential and then loosely by DFT, which in a few left the potential's cell as it was.", "In our tests the cohesive energies of 22 transition metals missed by 0.4 eV per atom on average, and a compound carries its elements' errors in proportion.", "The states at the Fermi level are averaged over about 0.1 eV.", "A label such as Au1 counts that element's sites, in the structure's order.", "The formation energy is relative to fcc Au, fcc Rh and tetragonal In."], "values": {"formation_energy_eV_per_atom": -0.183, "energy_above_hull_meV_per_atom": 75, "cohesive_energy_eV_per_atom": 3.85, "band_gap_eV": 0.0, "states_at_fermi_level_per_eV_per_atom": 0.3, "unenhanced_sommerfeld_coefficient_mJ_per_K2_per_mol_of_atoms": 0.71, "density_g_per_cm3": 14.89, "volume_Å3_per_atom": 17.05, "magnetic_order": "none", "formation_energy_with_spin_orbit_eV_per_atom": -0.192, "band_gap_with_spin_orbit_eV": 0.0, "states_at_fermi_level_with_spin_orbit_per_eV_per_atom": 0.31, "dimensions_of_bonding": 3, "is_polar": false, "nearest_neighbours_Å": {"Au–Au": 2.86, "Au–In": 2.86, "Au–Rh": 2.86}, "neighbours": {"Au1": "4 Au at 2.86 Å, 4 In at 2.86 Å and 4 Rh at 2.96 Å [cuboctahedron]", "Au2": "4 Au at 2.86 Å, 4 Rh at 2.86 Å and 4 In at 2.96 Å [cuboctahedron]", "Rh": "8 Au (4 at 2.86 and 4 at 2.96 Å) and 4 In at 2.86 Å [cuboctahedron]", "In": "8 Au (4 at 2.86 and 4 at 2.96 Å) and 4 Rh at 2.86 Å [cuboctahedron]"}, "lowest_mixture_of_other_formulas": [{"formula": "RhIn", "space_group": "Pm-3m", "share_of_atoms": 0.5, "formation_energy_eV_per_atom": -0.515, "structure_is_from": "the Materials Project"}, {"formula": "Au", "share_of_atoms": 0.5}], "energy_above_that_mixture_meV_per_atom": 75}, "structure": {"cell": {"a": 4.184, "c": 7.793}, "sites": [["Au", "2a", 0, 0, 0], ["Au", "2c", 0, 0.5, 0.25], ["Rh", "2b", 0, 0, 0.5], ["In", "2d", 0, 0.5, 0.75]], "relaxed_in": "r²SCAN", "before_relaxation": {"source": "a calculated one from the Alexandria database", "space_group": "I-4m2", "cell": {"a": 4.214, "c": 7.916}, "sites": [["Au", "2a", 0, 0, 0], ["Au", "2c", 0, 0.5, 0.25], ["Rh", "2b", 0, 0, 0.5], ["In", "2d", 0, 0.5, 0.75]]}}, "notes_on_the_results": {"notes": ["Another structure of this formula, one from Alexandria in space group P4/mmm, lies 58 meV per atom below the crystal. That structure has a formation energy of −0.241 eV per atom and 17.0 Å³ per atom, and is listed with 4 atoms in its primitive cell. On its own mesh of k-points, that structure's gap is zero in r²SCAN.", "No lower state came from starting with parallel or opposed spins."]}, "run_times": {"relaxation_and_ground_state": ["The learned potential PET-MAD, first guess at the structure, which DFT may not use (4 atoms): 12 s on 4 vCPUs (AMD EPYC).", "r²SCAN single point, 8 runs: from 5 s (4 atoms, 432 k-points, spin-polarised, light settings) to 22 s (8 atoms, 216 k-points, spin-polarised, light settings) on 4 vCPUs, summing to 85 s.", "r²SCAN single point (8 atoms, 300 k-points, spin-polarised, light settings): 14 s on 16 vCPUs (AMD EPYC).", "r²SCAN relaxation (4 atoms, 600 k-points, 5 steps): 13 s on 4 vCPUs (AMD EPYC).", "r²SCAN relaxation (4 atoms, 3,456 k-points, 4 steps): 15 s on 16 vCPUs (AMD EPYC).", "r²SCAN single point with band energies (4 atoms, 800 k-points, bands at 301 k-points): 22 s on 4 vCPUs (Intel Xeon).", "r²SCAN single point with density of states (4 atoms, 2,025 k-points): 19 s on 4 vCPUs (Intel Xeon).", "r²SCAN+SOC single point with density of states (4 atoms, 2,025 k-points): 20 s on 16 vCPUs (AMD EPYC).", "Together these used 23 vCPU-minutes."]}}